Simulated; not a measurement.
{"formula": "Ag4GeTe3", "space_group": "Cc", "property": "refractive index and optical absorption", "method": {"name": "r²SCAN+rVV10 by independent particles, moved to HSE06's gap, without excitons, local fields, phonons or spin–orbit coupling", "program": "dft", "known_error": "In our tests on 54 crystals with direct gaps over 1.2 eV, it missed the refractive index measured below the gap by 3% on average, while Abbe numbers were about a quarter too high, and absorption near the edge was often only half the measured."}, "notes": ["If p, d or f levels of Te form a band edge, spin–orbit coupling mixes them, which can brighten a weak or forbidden transition, though not one that parity forbids.", "The onsets share the error of HSE06's gap. In our tests on 80 compounds of Cu or Ag, HSE06 missed the measured gap by 0.35 eV on average, and was usually too narrow.", "Coordinates of k are in the reciprocal axes of the conventional cell.", "The remaining notes are on the crystal's structure and ground state.", "r²SCAN+rVV10 puts Cu's and Ag's filled d levels too high, so such a compound's gap is typically 0.6 to 1.1 eV too narrow, and can close."], "caution": "Some of these results are doubtful; see the notes after them.", "structure": {"cell": {"a": 12.791, "b": 7.196, "c": 8.959, "beta": 93.87}, "sites": [["Ag", "4a", 0, 0.1418, 0], ["Ag", "4a", -0.0002, 0.3263, 0.4339], ["Ag", "4a", 0.1186, 0.3488, 0.7925], ["Ag", "4a", 0.4102, 0.3475, 0.185], ["Ge", "4a", 0.2928, 0.2224, 0.4014], ["Te", "4a", 0.1002, 0.0463, 0.284], ["Te", "4a", 0.2215, 0.5061, 0.5564], ["Te", "4a", 0.3996, 0.0512, 0.6273]], "relaxed_in": "r²SCAN+rVV10", "starting_structure": "a calculated one from the Alexandria database"}, "values": {"refractive_index_at_long_wavelengths": 4.56, "electronic_permittivity": 20.8, "refractive_index_at_589_nm": 3.52, "refractive_index_at_589_nm_by_polarisation": {"at 39° from a": 3.78, "at 35° from c": 3.42, "along b": 3.54}, "birefringence_at_long_wavelengths": 0.887, "birefringence_at_589_nm": 0.368, "abbe_number": null, "onset_of_direct_absorption_at_1_per_μm_eV": 0.69, "onset_above_band_gap_eV": 0.11, "onset_of_direct_absorption_at_10_per_μm_eV": 0.87, "direct_absorption_at_589_nm_per_μm": 46, "efficiency_of_an_ideal_solar_cell_0.5_μm_thick_by_direct_absorption_percent": 17.5}, "ground_state": {"method": "r²SCAN+rVV10", "program": "dft", "energy_above_hull_meV_per_atom": 88, "magnetic_order": "none"}, "notes_on_the_results": {"notes": ["Every transition is moved up by 0.24 eV, which makes the least direct gap 0.69 eV, as in HSE06. The band gap in HSE06 is 0.58 eV, and without phonons nothing is absorbed between the two.", "The transition across r²SCAN+rVV10's least direct gap, at a point near k = (0.95, 0.28, 0.28), is weak: its Kane energy 2|p|²/m is 0.45 eV, as a mean over polarisations. The first transition at that point whose mean Kane energy is 1 eV or more lies 2.29 eV higher.", "The polarisations' onsets lie close together: their spread, from where one reaches 1 per μm to where all do, is 0.03 eV.", "Up to 8 eV, the mean ε₂, smoothed by 0.1 eV, has peaks of 19 at 1.1 eV and 14 at 3.0 eV.", "Light of 589 nm lies above the direct gap, so the index there is the real part of a complex one, which we haven't tested and which can change fast with the wavelength. The mean index doesn't rise from 656 nm to 486, where it is 3.94 and 3.57, so it has no Abbe number.", "Sunlight (AM1.5G) offers 63.1 mA/cm² above the band gap of 0.58 eV, of which a film 500 nm thick on a mirror, with no reflection at its front, absorbs 60.6 by direct transitions. With only the radiative loss of a perfect absorber with that gap, a film's efficiency would be 17.5%.", "Spin–orbit coupling, which is left out, narrows the least direct gap by 0.09 eV, and may move the onsets by as much.", "The remaining notes are on the crystal's structure and ground state.", "The ground state's band edges weren't searched for again with spin–orbit coupling, so its gap with that may be too wide."]}, "run_times": {"this_property": ["HSE06 single point with band energies (16 atoms, 36 k-points, bands at 4 k-points): 82 s on 16 vCPUs (AMD EPYC).", "HSE06 single point (16 atoms, 36 k-points): 57 s on 16 vCPUs (AMD EPYC).", "r²SCAN+rVV10 single point with independent-particle optics (16 atoms, 90 k-points, 213 bands, k·p interpolation between the k-points): 58 s on 16 vCPUs (AMD EPYC).", "r²SCAN+rVV10 single point with independent-particle optics (16 atoms, 90 k-points, 1 k-point for the optics, 21 empty bands): 47 s on 16 vCPUs (AMD EPYC).", "Together these used 65 vCPU-minutes."]}}